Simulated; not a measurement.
{"formula": "C19H14N2", "space_group": "P-1", "property": "relaxed structure and formation energy", "method": {"name": "r²SCAN+rVV10", "program": "dft", "known_error": "On molecular and organic crystals with hydrogen in our tests, none with a Hubbard U, it put 14 formation energies 0.1 eV per atom below their measured enthalpies, and made volumes 5% too small, on average. Its competing phases and elements may have used any of our builds. Put on one zero, their energies agreed within 0.13 meV per atom in nine of ten, but about one magnetic run in fifty ended in another state."}, "notes": ["The hull is built from a list of measured and predicted phases of these elements, in the same method. Most of those were relaxed by a learned potential and then loosely by DFT, which in a few left the potential's cell as it was.", "The formation energy leaves out zero-point energy, which matters with so much hydrogen.", "The cohesive energy is relative to free atoms, and not to free molecules.", "An organic compound can lie far above the hull and still keep, since its bonds change only over high barriers.", "The groups are judged by their atoms' distances, and leave out bonds to metals.", "A label such as C1 counts that element's sites, in the structure's order.", "The formation energy is relative to graphite, H₂ molecules and N₂ molecules.", "Our list of phases has no other structure of this formula, so none was compared.", "In a crystal of molecules, the gap in r²SCAN+rVV10 was typically 35 to 45% narrower than by G₀W₀ in our tests."], "structure": {"cell": {"a": 7.908, "b": 9.691, "c": 9.774, "alpha": 63.08, "beta": 84.7, "gamma": 86.44}, "sites": [["C", "2i", 0.0127, 0.3007, 0.2187], ["C", "2i", 0.0595, 0.8099, 0.1694], ["C", "2i", 0.0612, 0.7458, 0.3295], ["C", "2i", 0.0778, 0.1576, 0.3212], ["C", "2i", 0.0832, 0.2034, 0.8953], ["C", "2i", 0.082, 0.329, 0.5763], ["C", "2i", 0.1133, 0.4303, 0.1591], ["C", "2i", 0.2095, 0.7531, 0.3976], ["C", "2i", 0.2239, 0.3415, 0.6424], ["C", "2i", 0.2262, 0.2801, 0.8024], ["C", "2i", 0.2418, 0.1467, 0.3668], ["C", "2i", 0.2795, 0.4202, 0.2016], ["C", "2i", 0.3414, 0.2771, 0.3087], ["C", "2i", 0.3584, 0.93, 0.7868], ["C", "2i", 0.3774, 0.2951, 0.8715], ["C", "2i", 0.3849, 0.5597, 0.1316], ["C", "2i", 0.4247, 0.8045, 0.931], ["C", "2i", 0.4304, 0.1765, 0.0089], ["C", "2i", 0.4727, 0.429, 0.8], ["H", "2i", 0.0008, 0.0554, 0.3657], ["H", "2i", 0.0645, 0.5416, 0.0787], ["H", "2i", 0.0818, 0.1585, 1.0191], ["H", "2i", 0.0805, 0.3763, 0.4527], ["H", "2i", 0.1153, 0.6887, 0.8173], ["H", "2i", 0.1711, 0.8662, 0.0972], ["H", "2i", 0.2359, 0.9753, 0.813], ["H", "2i", 0.2934, 0.0357, 0.4462], ["H", "2i", 0.3359, 0.3963, 0.5693], ["H", "2i", 0.3357, 0.8832, 0.7076], ["H", "2i", 0.3618, 0.0694, 0.0685], ["H", "2i", 0.4452, 0.0261, 0.7291], ["H", "2i", 0.4347, 0.5237, 0.6936], ["H", "2i", 0.4683, 0.2661, 0.3459], ["N", "2i", 0.3308, 0.7569, 0.4537], ["N", "2i", 0.3355, 0.6749, -0.0006]], "relaxed_in": "r²SCAN+rVV10", "before_relaxation": {"source": "a measured one from the Crystallography Open Database", "space_group": "P-1", "cell": {"a": 8.058, "b": 9.918, "c": 9.956, "alpha": 62.21, "beta": 85.97, "gamma": 87.94}, "sites": [["C", "2i", 0.0181, 0.3002, 0.219], ["C", "2i", 0.0563, 0.8036, 0.1734], ["C", "2i", 0.057, 0.7438, 0.3309], ["C", "2i", 0.0825, 0.1596, 0.319], ["C", "2i", 0.0854, 0.2086, 0.8915], ["C", "2i", 0.0849, 0.3266, 0.5768], ["C", "2i", 0.1176, 0.4295, 0.1596], ["C", "2i", 0.2058, 0.7518, 0.3992], ["C", "2i", 0.2259, 0.3387, 0.6429], ["C", "2i", 0.2275, 0.2812, 0.8004], ["C", "2i", 0.2445, 0.1496, 0.3619], ["C", "2i", 0.2817, 0.4204, 0.1999], ["C", "2i", 0.3433, 0.279, 0.3038], ["C", "2i", 0.3606, 0.9302, 0.7911], ["C", "2i", 0.3787, 0.2959, 0.8696], ["C", "2i", 0.3866, 0.5601, 0.1315], ["C", "2i", 0.4253, 0.8045, 0.9344], ["C", "2i", 0.4313, 0.1777, 0.0052], ["C", "2i", 0.4727, 0.4291, 0.8002], ["H", "2i", 0.0159, 0.0692, 0.3599], ["H", "2i", 0.0737, 0.5259, 0.0919], ["H", "2i", 0.0862, 0.1682, 0.9986], ["H", "2i", 0.0862, 0.3657, 0.4692], ["H", "2i", 0.0944, 0.6919, 0.8099], ["H", "2i", 0.1536, 0.8512, 0.1088], ["H", "2i", 0.2534, 0.9685, 0.8117], ["H", "2i", 0.2886, 0.0536, 0.4317], ["H", "2i", 0.3233, 0.3852, 0.5789], ["H", "2i", 0.3442, 0.8922, 0.7181], ["H", "2i", 0.3702, 0.0836, 0.0567], ["H", "2i", 0.4373, 0.0156, 0.7419], ["H", "2i", 0.4377, 0.5136, 0.7061], ["H", "2i", 0.4543, 0.269, 0.3347], ["N", "2i", 0.325, 0.7563, 0.4541], ["N", "2i", 0.3358, 0.6753, 0.0009]]}}, "values": {"formation_energy_eV_per_atom": 0.03, "energy_above_hull_meV_per_atom": 187, "cohesive_energy_eV_per_atom": 5.36, "band_gap_eV": 2.76, "gap_is_direct": false, "least_direct_gap_eV": 2.81, "density_g_per_cm3": 1.35, "volume_Å3_per_atom": 9.5, "magnetic_order": "none", "covalent_groups_of_non_metals_per_formula_unit": {"C19H14N2": 1}, "dimensions_of_bonding": 0, "is_polar": false, "nearest_neighbours_Å": {"C–H": 1.08, "C–N": 1.16, "C–C": 1.38}, "neighbours": {"C1, C2, C4, C5, C6, C7, C9, C11, C13, C18 and C19": "1 H at 1.08 to 1.09 Å and 2 C at 1.38 to 1.40 Å (C–C–C 119 to 121°)", "C3, C10, C12 and C15": "3 C at 1.39 to 1.48 Å", "C8": "1 N at 1.16 Å and 1 C at 1.42 Å (N–C–C 179°)", "C14": "3 H at 1.09 Å and 1 C at 1.50 Å", "C16 and C17": "1 N at 1.34 Å and 2 C at 1.39 to 1.50 Å", "H1, H2, H3, H4, H5, H6, H7, H8, H9, H10, H11, H12, H13 and H14": "1 C at 1.08 to 1.09 Å", "N1": "1 C at 1.16 Å", "N2": "2 C at 1.34 Å (119° apart)"}, "lowest_mixture_of_other_formulas": [{"formula": "C", "share_of_atoms": 0.486}, {"formula": "CH4", "space_group": "I-43m", "share_of_atoms": 0.286, "formation_energy_eV_per_atom": -0.258, "structure_is_from": "the Materials Project"}, {"formula": "NH3", "space_group": "P2_13", "share_of_atoms": 0.229, "formation_energy_eV_per_atom": -0.365, "structure_is_from": "the Materials Project"}], "energy_above_that_mixture_meV_per_atom": 187}, "measured": ["Measured at 150 K: a = 8.058 Å, b = 9.918 Å, c = 9.956 Å, α = 62.21°, β = 85.97° and γ = 87.94° (Chem.Commun., 2011; COD 7106887). The relaxed volume is 5.3% smaller. In the measured cell, the relaxed fractional coordinates put every atom but H within 0.07 Å of its measured place, and every H within 0.20 Å. A measured place of H is often rough, above all where it was found with X-rays, which hardly see H and put it too near the atom that it is bonded to."], "notes_on_the_results": {"notes": ["DFT reaches this structure both by itself and after a learned potential has taken the relaxation's first steps. No distortion of lower symmetry was looked for, except any that an order of spins or orbitals brings, so the crystal may be unstable against one.", "Its volume ends 5% smaller than in the measured structure from which it began. The calculation leaves out thermal and zero-point expansion.", "The strongest bonds, judged by their lengths, form separate C₁₉H₁₄N₂ groups, and the shortest contact between those is H–H at 2.24 Å. Between atoms other than H it is C–N at 3.19 Å.", "No moments survive from a start with parallel spins.", "The band gap is indirect, from the zone-boundary point k = (0.5, 0, 0.5) to the zone-boundary point k = (0, 0.5, 0). The least direct gap lies at a point near k = (0.05, 0.04, −0.15). Here k is in the reciprocal axes of the conventional cell."]}, "run_times": {"relaxation_and_ground_state": ["The learned potential PET-MAD, first guess at the structure, which DFT may not use (70 atoms): 62 s on 4 vCPUs (AMD EPYC).", "r²SCAN+rVV10 single point, 2 runs (70 atoms, 18 k-points, spin-polarised): 14 to 19 s each on 16 vCPUs (AMD EPYC).", "r²SCAN+rVV10 relaxation, 4 runs (70 atoms): from 11 s (18 k-points, 2 steps) to 30 s (18 k-points, 13 steps) on 16 vCPUs (AMD EPYC), summing to 87 s.", "r²SCAN+rVV10 single point with band energies, 3 runs (70 atoms, 18 k-points): from 17 s (bands at 30 k-points) to 19 s (bands at 64 k-points) on 16 vCPUs (AMD EPYC), summing to 54 s.", "Together these used 51 vCPU-minutes."]}}